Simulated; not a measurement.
{"material": "amorphous SiO₂/largely crystalline HfO₂ with an oxide layer of 50% Ce and 50% Sc", "family": "dipole layers between amorphous silica and largely crystalline hafnia", "design": {"dopant": "Sc", "codopant": "Ce", "share": 50}, "added_cations_1e14_per_cm2": {"Ce": 3.63, "Sc": 3.63}, "method": "Learned potentials made this structure. NEP89 quenched the two films, and PET-MAD relaxed them, and then, with every mass set to 25 u, melted the middle of the stack at 5000 K, held it at 3200 K for 4.5 ps, cooled it to 1400 K in 9 ps and then to 100 K, and relaxed it. r²SCAN at 500 eV (PAW, Γ point, dipole correction) then relaxed it for up to 12 steps, towards 0.12 eV/Å. Atoms tagged 0 stayed where the potentials put them, and those tagged 2 moved as one body. The undoped stacks' and crystalline oxides' values were calculated beforehand in the DFT code, with the same PAW files. A threshold shift is the vacuum step of a blank, which is the same stack with a layer of HfO₂, less this stack's.", "check_against_measurements": "This method missed its check: for six elements, differences between mean shifts were 0.32 V off, where 0.25 was allowed and predicting no change gives 0.44. That supports a large change's direction, and not its size. The other quantities are unchecked. No measured shift was compared for Ce. Measured with Sc alone, in other stacks: −0.05 V for a whole film of its oxide, with fixed charge taken out (Adachi et al., ECS Transactions 11(4), 157, 2007).", "limits": "There is no silicon channel, gate metal or fixed charge, and the layer was put at the interface by hand. The potentials have no explicit long-range electrostatics. PET-MAD's energies favour large dipoles more than r²SCAN's do, so it probably exaggerates differences between layers. The slab's free faces can set its gap. The melt's height is fixed by an assumed volume for each oxide, which the added thickness mostly repeats.", "note": "This is one small glass. Its step scatters from glass to glass by 0.6 to 1.2 V, depending on the layer, so only the mean of many is a prediction. A state's shares are as the DFT code divides it among the atoms, and another division would give other shares.", "zero_of_the_shifts": "The blank only adds HfO₂ to HfO₂, which should shift nothing, yet its vacuum step lies 0.26 ± 0.05 V from that of the stack with no layer, for an unknown cause. So the zero of these shifts is unsure by about that much, and those from the blank were mostly more negative than the measured ones.", "threshold_shift_of_all_cells_V": {"mean": -0.417, "standard_error": 0.062, "cells": 126, "mean_from_the_stack_with_no_layer": -0.152}, "r2SCAN": {"vacuum_step_hafnia_less_silica_eV": -1.224, "slab_gap_eV": 0.829, "highest_filled_state_shares": {"Si": 0.02, "O": 0.93, "Hf": 0.01, "Sc": 0.03, "Ce": 0.01}, "lowest_empty_state_shares": {"Si": 0.0, "O": 0.04, "Hf": 0.0, "Sc": 0.0, "Ce": 0.96}, "threshold_shift_V": -0.024, "largest_force_left_eV_per_angstrom": 0.055, "dopants": {"Ce": {"effective_coordination_number": 4.05, "oxygen_bond_angstrom": 2.19, "share_of_its_oxygens_on_Si": 0.44, "share_of_its_oxygens_on_Hf": 0.61}, "Sc": {"effective_coordination_number": 4.28, "oxygen_bond_angstrom": 2.032, "share_of_its_oxygens_on_Si": 0.65, "share_of_its_oxygens_on_Hf": 0.53}}, "Si_O_Si_bridges": 36, "oxygens_on_one_Si": 24, "O_O_bonds": 0}, "structure_from_the_learned_potentials": {"cell_angstrom": [10.5, 10.5, 29.0], "elements": "Si O O O O O O Si O Si O O Si O Si Si O O O O O O O Si O Si Si Si O Si O O Si O Si O O O Si Si O O O O O O Si Si O O O O O O Si Si O O O O O Si Si O O O O Si O Si O Si Hf O O Hf O O Hf Hf Hf O O Hf O O Hf O O O O O O Hf Hf O O Hf O O O O O O O O Hf O O Hf O O Hf Hf O O Hf O O O O O O Hf O Hf O O O Hf O O O Hf Hf Hf Hf O O O O O Hf Hf O O O O O Sc O O O Sc O O Sc Ce O O Ce O Ce Sc Ce O", "tags": "1110101010101110100110010101011000111110100101100001110011010011010000012111122211122211212122121112111211122212212212112221211112122121212122221111111111111111111111", "positions_angstrom": [[7.627, 2.484, 10.694], [0.839, 2.311, 9.211], [8.757, 6.31, 10.559], [4.388, 4.452, 6.044], [4.109, 6.469, 14.579], [7.135, 4.186, 5.977], [2.851, 1.891, 13.92], [8.097, 5.47, 6.353], [7.198, 2.553, 12.215], [2.338, 1.19, 5.789], [6.642, 1.523, 9.759], [5.652, 2.505, 7.422], [5.226, 6.201, 8.945], [6.036, 6.646, 10.29], [9.001, 0.623, 14.536], [0.326, 8.301, 8.414], [4.456, 10.373, 14.112], [5.387, 7.601, 8.022], [7.51, 8.94, 6.955], [7.563, 8.517, 11.242], [4.108, 5.187, 12.256], [2.685, 3.723, 7.757], [7.8, 0.941, 7.546], [0.049, 2.998, 10.393], [9.202, 10.196, 5.4], [4.406, 1.411, 13.494], [0.176, 9.542, 5.731], [2.402, 1.664, 15.493], [9.549, 5.746, 5.652], [5.731, 9.264, 17.245], [10.186, 1.281, 13.68], [5.148, 8.707, 5.76], [6.307, 1.23, 8.193], [0.181, 9.492, 7.346], [1.374, 8.309, 11.162], [4.457, 9.675, 18.12], [9.378, 8.37, 9.159], [2.368, 9.376, 11.84], [8.696, 5.045, 9.518], [5.132, 10.328, 6.016], [6.364, 5.207, 13.656], [1.743, 5.409, 5.816], [5.978, 4.854, 8.258], [3.723, 5.827, 9.402], [0.517, 6.892, 7.623], [3.359, 1.742, 9.504], [5.029, 5.992, 13.3], [0.481, 6.482, 6.049], [0.49, 7.967, 5.264], [2.345, 2.781, 5.331], [3.814, 0.568, 5.471], [1.706, 6.762, 11.562], [1.461, 8.544, 9.537], [9.235, 2.094, 10.675], [2.765, 4.144, 6.186], [6.256, 7.944, 6.691], [7.617, 3.981, 10.049], [5.383, 8.162, 16.086], [8.501, 5.274, 7.928], [5.056, 9.178, 10.645], [6.557, 0.323, 5.354], [7.849, 10.387, 6.284], [5.989, 8.014, 11.184], [10.233, 8.299, 11.583], [1.267, 0.123, 5.159], [10.184, 4.458, 9.779], [5.297, 0.058, 7.642], [2.272, 2.344, 8.502], [1.971, 1.234, 7.372], [5.749, 4.013, 6.868], [7.004, 6.656, 6.073], [8.921, 7.923, 10.634], [9.96, 2.227, 23.406], [4.663, 6.85, 18.525], [7.115, 4.012, 20.115], [0.854, 5.823, 19.55], [7.073, 0.732, 20.081], [3.562, 3.976, 23.832], [2.12, 7.475, 22.311], [4.711, 5.724, 23.398], [3.129, 3.658, 18.276], [6.364, 0.134, 16.571], [0.937, 8.242, 14.256], [9.958, 5.726, 23.414], [5.96, 5.725, 21.814], [6.002, 0.474, 23.78], [0.472, 2.023, 19.685], [1.568, 3.909, 20.058], [8.811, 7.478, 23.841], [4.208, 4.462, 16.83], [8.814, 0.483, 23.84], [2.19, 5.547, 18.049], [8.812, 3.975, 23.836], [4.709, 9.222, 23.404], [0.766, 9.114, 19.816], [0.71, 9.22, 21.829], [7.211, 8.753, 17.851], [7.425, 3.555, 13.953], [8.185, 9.891, 13.82], [0.753, 3.978, 23.779], [1.404, 9.461, 17.98], [8.589, 6.959, 14.13], [9.362, 2.466, 18.568], [3.238, 9.223, 22.017], [10.01, 7.594, 19.634], [9.563, 7.777, 16.754], [0.611, 3.08, 13.657], [8.489, 2.228, 22.017], [0.754, 0.476, 23.779], [7.375, 7.477, 22.307], [5.446, 7.528, 12.696], [3.562, 7.474, 23.831], [9.961, 9.226, 23.416], [5.876, 5.805, 19.665], [8.488, 9.229, 22.03], [3.234, 5.725, 22.015], [8.462, 7.114, 18.469], [0.717, 2.226, 21.823], [4.538, 4.176, 19.654], [7.296, 7.222, 20.159], [0.708, 5.729, 21.827], [3.241, 2.224, 22.022], [6.003, 3.981, 23.779], [5.785, 2.427, 19.814], [3.563, 0.473, 23.835], [3.84, 6.433, 16.811], [1.208, 2.729, 15.556], [9.886, 0.176, 19.62], [2.517, 7.868, 16.2], [7.376, 0.478, 22.312], [1.957, 7.471, 20.198], [8.487, 5.728, 22.026], [6.002, 7.471, 23.775], [0.643, 8.912, 16.144], [7.373, 3.978, 22.307], [2.923, 0.417, 18.073], [4.709, 2.225, 23.411], [4.064, 1.8, 19.057], [5.963, 2.231, 21.828], [9.644, 5.338, 18.535], [0.752, 7.477, 23.789], [5.963, 9.221, 21.822], [2.124, 3.974, 22.306], [2.126, 0.474, 22.308], [4.469, 1.363, 11.927], [2.048, 0.095, 15.834], [7.235, 3.817, 16.012], [1.942, 0.424, 20.105], [3.677, 1.834, 16.537], [2.748, 5.146, 10.97], [1.649, 2.123, 18.116], [9.38, 4.107, 13.62], [1.341, 5.029, 13.824], [5.964, 2.151, 16.154], [5.431, 2.418, 14.245], [1.088, 3.33, 11.616], [3.736, 0.136, 10.678], [7.758, 8.43, 15.196], [7.078, 5.724, 18.008], [7.944, 1.742, 15.002], [8.188, 0.558, 18.314], [9.532, 10.297, 15.908], [3.318, 8.617, 14.236], [8.092, 3.987, 17.863], [10.459, 6.347, 13.348], [6.751, 2.343, 18.045]]}, "structure_after_r2SCAN": {"cell_angstrom": [10.5, 10.5, 29.0], "elements": "Si O O O O O O Si O Si O O Si O Si Si O O O O O O O Si O Si Si Si O Si O O Si O Si O O O Si Si O O O O O O Si Si O O O O O O Si Si O O O O O Si Si O O O O Si O Si O Si Hf O O Hf O O Hf Hf Hf O O Hf O O Hf O O O O O O Hf Hf O O Hf O O O O O O O O Hf O O Hf O O Hf Hf O O Hf O O O O O O Hf O Hf O O O Hf O O O Hf Hf Hf Hf O O O O O Hf Hf O O O O O Sc O O O Sc O O Sc Ce O O Ce O Ce Sc Ce O", "tags": "1110101010101110100110010101011000111110100101100001110011010011010000012111122211122211212122121112111211122212212212112221211112122121212122221111111111111111111111", "positions_angstrom": [[7.615, 2.488, 10.695], [0.843, 2.328, 9.215], [8.752, 6.318, 10.566], [4.388, 4.452, 6.044], [4.09, 6.449, 14.553], [7.135, 4.186, 5.977], [2.818, 1.838, 13.889], [8.097, 5.47, 6.353], [7.196, 2.541, 12.222], [2.338, 1.19, 5.789], [6.641, 1.526, 9.758], [5.652, 2.505, 7.422], [5.221, 6.198, 8.929], [6.03, 6.623, 10.28], [8.948, 0.65, 14.511], [0.326, 8.301, 8.414], [4.407, 10.323, 14.132], [5.387, 7.601, 8.022], [7.51, 8.94, 6.955], [7.53, 8.523, 11.211], [4.075, 5.177, 12.221], [2.685, 3.723, 7.757], [7.8, 0.941, 7.546], [0.034, 3.005, 10.389], [9.202, 10.196, 5.4], [4.373, 1.352, 13.491], [0.176, 9.542, 5.731], [2.348, 1.64, 15.454], [9.549, 5.746, 5.652], [5.666, 9.272, 17.218], [10.131, 1.303, 13.646], [5.148, 8.707, 5.76], [6.307, 1.23, 8.193], [0.181, 9.492, 7.346], [1.346, 8.313, 11.165], [4.385, 9.67, 18.078], [9.368, 8.361, 9.143], [2.337, 9.375, 11.861], [8.686, 5.052, 9.518], [5.132, 10.328, 6.016], [6.337, 5.201, 13.612], [1.743, 5.409, 5.816], [5.978, 4.854, 8.258], [3.71, 5.849, 9.378], [0.517, 6.892, 7.623], [3.355, 1.751, 9.512], [5.003, 5.983, 13.257], [0.481, 6.482, 6.049], [0.49, 7.967, 5.264], [2.345, 2.781, 5.331], [3.814, 0.568, 5.471], [1.697, 6.776, 11.574], [1.456, 8.548, 9.545], [9.224, 2.099, 10.665], [2.765, 4.144, 6.186], [6.256, 7.944, 6.691], [7.611, 3.99, 10.061], [5.354, 8.162, 16.059], [8.501, 5.274, 7.928], [5.01, 9.141, 10.594], [6.557, 0.323, 5.354], [7.849, 10.387, 6.284], [5.962, 8.002, 11.15], [10.207, 8.317, 11.568], [1.267, 0.123, 5.159], [10.175, 4.47, 9.788], [5.297, 0.058, 7.642], [2.272, 2.344, 8.502], [1.971, 1.234, 7.372], [5.749, 4.013, 6.868], [7.004, 6.656, 6.073], [8.898, 7.934, 10.616], [9.867, 2.221, 23.391], [4.58, 6.844, 18.506], [7.029, 4.014, 20.086], [0.766, 5.827, 19.541], [6.992, 0.732, 20.058], [3.469, 3.97, 23.818], [2.026, 7.469, 22.296], [4.617, 5.718, 23.384], [3.033, 3.659, 18.303], [6.3, 0.141, 16.545], [0.862, 8.206, 14.248], [9.865, 5.72, 23.4], [5.867, 5.719, 21.799], [5.909, 0.468, 23.765], [0.394, 2.013, 19.667], [1.485, 3.906, 20.029], [8.717, 7.472, 23.826], [4.124, 4.427, 16.842], [8.72, 0.477, 23.826], [2.108, 5.562, 18.023], [8.718, 3.969, 23.821], [4.616, 9.216, 23.39], [0.696, 9.101, 19.801], [0.616, 9.214, 21.814], [7.135, 8.776, 17.852], [7.38, 3.54, 13.956], [8.09, 9.938, 13.808], [0.66, 3.972, 23.764], [1.351, 9.411, 17.955], [8.525, 7.017, 14.074], [9.285, 2.475, 18.566], [3.144, 9.217, 22.002], [9.928, 7.595, 19.628], [9.452, 7.826, 16.731], [0.554, 3.103, 13.647], [8.396, 2.222, 22.002], [0.66, 0.47, 23.764], [7.282, 7.471, 22.293], [5.394, 7.52, 12.657], [3.469, 7.468, 23.817], [9.868, 9.22, 23.402], [5.793, 5.801, 19.657], [8.395, 9.223, 22.015], [3.141, 5.719, 22.001], [8.377, 7.116, 18.473], [0.623, 2.219, 21.809], [4.456, 4.17, 19.659], [7.21, 7.216, 20.144], [0.615, 5.723, 21.813], [3.148, 2.218, 22.008], [5.91, 3.975, 23.765], [5.707, 2.42, 19.801], [3.469, 0.467, 23.821], [3.763, 6.393, 16.817], [1.188, 2.742, 15.523], [9.816, 0.167, 19.555], [2.491, 7.876, 16.129], [7.283, 0.472, 22.298], [1.875, 7.46, 20.178], [8.394, 5.722, 22.012], [5.909, 7.465, 23.76], [0.582, 8.922, 16.122], [7.28, 3.972, 22.293], [2.848, 0.41, 18.061], [4.616, 2.219, 23.397], [3.99, 1.8, 19.029], [5.87, 2.225, 21.814], [9.561, 5.35, 18.51], [0.659, 7.471, 23.774], [5.87, 9.215, 21.808], [2.031, 3.968, 22.292], [2.032, 0.468, 22.294], [4.479, 1.273, 11.927], [1.934, 0.089, 15.796], [7.109, 3.837, 16.009], [1.862, 0.414, 20.078], [3.615, 1.776, 16.499], [2.731, 5.164, 10.917], [1.572, 2.111, 18.097], [9.327, 4.14, 13.63], [1.281, 5.051, 13.841], [5.845, 2.185, 16.168], [5.388, 2.377, 14.229], [1.053, 3.342, 11.63], [3.709, 0.115, 10.644], [7.689, 8.457, 15.188], [6.99, 5.739, 17.992], [7.926, 1.772, 15.035], [8.106, 0.565, 18.276], [9.488, 10.299, 15.856], [3.26, 8.558, 14.192], [8.002, 3.995, 17.865], [10.389, 6.342, 13.318], [6.678, 2.338, 18.034]]}, "run_times": ["melt and quench of 2 cells with the learned potential PET-MAD, 64 runs (166 atoms): 2,159 to 4,455 s each on 4 vCPUs (AMD EPYC, Intel Xeon).", "r²SCAN relaxation, 127 runs (166 atoms): 387 to 5,953 s each on 16 vCPUs (AMD EPYC, Intel Xeon).", "HSE06 single point, 4 runs (166 atoms): 468 to 1,099 s each on 16 vCPUs (AMD EPYC, Intel Xeon)."]}